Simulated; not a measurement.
{"formula": "Ti3ZnN", "space_group": "Cmcm", "property": "relaxed structure and formation energy", "method": {"name": "r²SCAN", "program": "dft", "known_error": "On compounds other than oxides and halides in our tests, it missed measured formation enthalpies by 0.06 eV per atom and volumes by 1.6% on average. Its competing phases and elements may have used one too. Put on one zero, their energies agreed within 0.13 meV per atom in nine of ten, but about one magnetic run in fifty ended in another state."}, "notes": ["A learned potential took the relaxation's first steps, and DFT finished it. No distortion of lower symmetry was looked for, except any that an order of spins or orbitals brings, so the crystal may be unstable against one.", "The hull is built from a list of measured and predicted phases of these elements, in the same method. Most of those were relaxed by a learned potential and then loosely by DFT, which in a few left the potential's cell as it was.", "In our tests the cohesive energies of 22 transition metals missed by 0.4 eV per atom on average, and a compound carries its elements' errors in proportion.", "The states at the Fermi level are averaged over about 0.1 eV.", "A label such as Ti1 counts that element's sites, in the structure's order.", "The formation energy is relative to ω-Ti (lower in r²SCAN than its usual form), hcp Zn and N₂ molecules.", "Our list of phases has no other structure of this formula, so none was compared.", "The relaxed crystal is itself among the listed phases, one from the Materials Project."], "values": {"formation_energy_eV_per_atom": -1.005, "energy_above_hull_meV_per_atom": 0, "cohesive_energy_eV_per_atom": 5.07, "band_gap_eV": 0.0, "states_at_fermi_level_per_eV_per_atom": 0.66, "unenhanced_sommerfeld_coefficient_mJ_per_K2_per_mol_of_atoms": 1.56, "density_g_per_cm3": 5.48, "volume_Å3_per_atom": 13.51, "magnetic_order": "none", "dimensions_of_bonding": 3, "is_polar": false, "nearest_neighbours_Å": {"Ti–N": 2.06, "Ti–Zn": 2.68}, "neighbours": {"Ti1": "2 N at 2.11 Å (158° apart), 3 Zn (2 at 2.68 and 1 at 3.11 Å) and 10 Ti (4 at 2.89, 4 at 3.01 and 2 at 3.06 Å)", "Ti2": "2 N at 2.06 Å (96° apart), 3 Zn (2 at 2.68 and 1 at 2.74 Å) and 9 Ti at 2.76 to 3.14 Å", "Zn": "9 Ti (6 at 2.68, 2 at 2.74 and 1 at 3.11 Å) and 2 Zn at 3.06 Å", "N": "6 Ti (4 at 2.06 and 2 at 2.11 Å) [NTi₆ octahedron, angles 84 to 96°]"}, "lowest_mixture_of_other_formulas": [{"formula": "Ti2N", "space_group": "P4_2/mnm", "share_of_atoms": 0.6, "formation_energy_eV_per_atom": -1.458, "structure_is_from": "the Materials Project"}, {"formula": "TiZn", "space_group": "P4/mmm", "share_of_atoms": 0.4, "formation_energy_eV_per_atom": -0.263, "structure_is_by_analogy": true}], "energy_above_that_mixture_meV_per_atom": -25}, "structure": {"cell": {"a": 3.064, "b": 10.632, "c": 8.292}, "sites": [["Ti", "4c", 0, 0.0386, 0.25], ["Ti", "8f", 0, 0.3746, 0.0417], ["Zn", "4c", 0, 0.7459, 0.25], ["N", "4a", 0, 0, 0]], "relaxed_in": "r²SCAN", "before_relaxation": {"source": "a calculated one from the Materials Project", "space_group": "Cmcm", "cell": {"a": 3.068, "b": 10.643, "c": 8.3}, "sites": [["Ti", "4c", 0, 0.0391, 0.25], ["Ti", "8f", 0, 0.3744, 0.0423], ["Zn", "4c", 0, 0.7456, 0.25], ["N", "4a", 0, 0, 0]]}}, "notes_on_the_results": {"notes": ["No lower state came from starting with parallel or opposed spins."]}, "run_times": {"relaxation_and_ground_state": ["The learned potential PET-MAD, first guess at the structure, which DFT may not use (10 atoms): 13 s on 4 vCPUs (AMD EPYC).", "r²SCAN single point, 8 runs (10 atoms): from 9 s (288 k-points, light settings) to 30 s (288 k-points, spin-polarised, light settings) on 4 vCPUs (AMD EPYC), summing to 2.6 min.", "r²SCAN single point, 3 runs (spin-polarised, light settings): from 8 s (10 atoms, 288 k-points) to 22 s (20 atoms, 144 k-points) on 16 vCPUs (AMD EPYC), summing to 47 s.", "r²SCAN relaxation, 2 runs (10 atoms): 11 s (288 k-points, 6 steps) and 11 s (648 k-points, 4 steps) on 16 vCPUs (AMD EPYC).", "r²SCAN single point with band energies (10 atoms, 432 k-points, bands at 286 k-points): 8 s on 16 vCPUs (AMD EPYC).", "Together these used 32 vCPU-minutes."]}}